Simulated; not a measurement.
{"formula": "YAuO2", "space_group": "P6_3/mmc", "property": "orbital make-up of the electronic states", "method": {"name": "r²SCAN, with Löwdin's projections of the states", "program": "our DFT code", "known_error": "In our tests on 61 crystals, our DFT code and VASP agreed within 0.05 eV on a centre and 1 point on a share nine times in ten, but another choice of orbitals often changes a share by 10 to 60% of itself, and typically moves a centre by 0.1 eV, or by 0.3 for an early metal's d and 0.7 for a metal's p."}, "notes": ["Our DFT code projects the states on free atoms' orbitals, made orthogonal by Löwdin's method, and our own script averages over energy, so counts and shares are approximate.", "A shell's centre is the mean energy of the middle 80% of its filled states, over all its element's atoms, and its marks are the means around their 10% and 90% points. Its count includes its share of the bonds, so a formally empty shell has one too.", "What a shell has below the lowest energy that is counted, as in the 2s bands of N, O and F, is left out, so its count can be short.", "Energies are from the valence-band top, and states are counted down to −12 eV. A shell may have gaps between its marks, so its centre is a mean and needn't be a level. Weight in a distant band can pull a mark far out, and the centre too.", "The shares of the highest filled and the lowest empty state are means over any states that are degenerate with them. Those within 0.3 eV can differ, since a flatter band nearby can outweigh that state.", "The d shell of Y is wide enough to take in part of the neighbours' states, so its weight in the filled states can be too high.", "These states are calculated without spin–orbit coupling, which would split Au 5d.", "The remaining notes are on the crystal's structure and ground state.", "In our tests on compounds of Rh, Ir, Pd, Pt or Au with oxygen or a halogen, the gap in r²SCAN was typically 30 to 50% narrower than HSE06's, which may itself be too wide.", "With spin–orbit coupling a gap in r²SCAN is usually too narrow, so it needn't be nearer the real one than the gap without."], "caution": "Some of these results are doubtful; see the notes after them.", "values": {"filled_shells": {"Y 4d": {"electrons_per_atom": 1.2, "centre_eV": -3.51, "lower_mark_eV": -5.3, "upper_mark_eV": -1.0}, "Au 5d": {"electrons_per_atom": 9.5, "centre_eV": -2.18, "lower_mark_eV": -4.6, "upper_mark_eV": -0.6}, "O 2p": {"electrons_per_atom": 5.0, "centre_eV": -3.24, "lower_mark_eV": -5.3, "upper_mark_eV": -0.8}}, "shares_within_0.3_eV_of_the_valence_band_top_percent": {"Au 5d": 55, "O 2p": 16, "Y 4d": 2, "the rest": 27}, "shares_within_0.3_eV_of_the_conduction_band_bottom_percent": {"Y 4d": 40, "O 2p": 7, "Au 5d": 3, "the rest": 49}, "shares_of_the_highest_filled_state_percent": {"Au 5d": 58, "O 2p": 14, "the rest": 28}, "shares_of_the_lowest_empty_state_percent": {"Y 4d": 47, "O 2p": 7, "the rest": 46}}, "structure": {"cell": {"a": 3.556, "c": 12.05}, "sites": [["Y", "2a", 0, 0, 0], ["Au", "2c", "1/3", "2/3", 0.25], ["O", "4f", "1/3", "2/3", 0.0824]], "relaxed_in": "r²SCAN", "starting_structure": "a calculated one from the Materials Project"}, "ground_state": {"method": "r²SCAN", "program": "our DFT code", "energy_above_hull_meV_per_atom": 59, "magnetic_order": "none"}, "notes_on_the_results": {"notes": ["The rest of the states lies in shells that aren't named, such as most elements' outer s, or in no orbital, as between the atoms. At the conduction-band bottom it is so large that the named shells are a poor description. Most metals' empty p shells aren't projected on, so their neighbours' counts and shares take in part of that weight."]}, "run_times": {"this_property": ["Our DFT code, r²SCAN single point with density of states (8 atoms, 192 k-points, 1,620-point k-mesh for the density of states): 17 s on 4 vCPUs (AMD EPYC)."]}}